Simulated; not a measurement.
{"formula": "Ta3Sn", "space_group": "Pm-3n", "property": "pair of antisites", "of": {"defect": "Sn and Ta on each other's sites", "charge": 0}, "method": {"name": "r²SCAN supercell, relaxed in a fixed cell", "program": "dft", "known_error": "It wasn't checked against measurement; in seven tests a larger cell changed it by up to 0.34 eV, and may change it by more where the two atoms aren't neighbours or leave their sites."}, "notes": ["Two nearby atoms of unlike elements, from among Sn and Ta, were exchanged in a supercell of 64 atoms that repeats every 10.6 Å, and all atoms were relaxed in the fixed cell.", "The values leave out spin–orbit coupling."], "values": {"energy_to_exchange_two_nearby_atoms_eV": 0.48}, "structure": {"cell": {"a": 5.293}, "sites": [["Ta", "6c", 0.25, 0, 0.5], ["Sn", "2a", 0, 0, 0]], "relaxed_in": "r²SCAN", "starting_structure": "a measured one from the Crystallography Open Database"}, "ground_state": {"method": "r²SCAN", "program": "dft", "energy_above_hull_meV_per_atom": 0, "magnetic_order": "none"}, "notes_on_the_results": {"notes": ["The pair is Sn–Ta (2.96 Å), whose exchange takes 0.48 eV.", "The mean distance to the atoms that were nearest to each site goes from 2.96 to 2.92 Å with Ta on Sn's site and from 2.85 to 2.93 Å with Sn on Ta's site.", "A learned potential (PET-OMat) gave DFT its first guess, and found no other low minimum by pushing the atoms around this pair, leaving aside any in which it goes back."]}, "run_times": {"this_property": ["The learned potential PET-OMat, relaxations of a supercell with an antisite pair (64 atoms, 1 defect position): 24 s on 16 vCPUs (AMD EPYC).", "r²SCAN relaxation in a fixed cell, 2 runs (64 atoms, 3×3×3 k-mesh): 4.0 min (3 steps) and 9.1 min (5 steps) on 16 vCPUs (AMD EPYC).", "r²SCAN single point, 3 runs (64 atoms): from 4.1 min (3×3×3 k-mesh, spin-polarised) to 5.2 min (128 k-points) on 16 vCPUs (AMD EPYC), summing to 14 min.", "r²SCAN single point, 2 runs (8 atoms): 4 s (6×6×6 k-mesh) and 7 s (1,024 k-points) on 4 vCPUs (AMD EPYC).", "Together these used 7.2 vCPU-hours.", "Its runs, timed or not, include those on the perfect crystal."]}}